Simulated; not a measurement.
{"formula": "CaMgTi2O6", "space_group": "C2/c", "property": "spin–orbit splittings at the band edges", "method": {"name": "r²SCAN with spin–orbit coupling", "program": "dft", "known_error": "In our tests on 11 semiconductors with no atom heavier than tellurium, r²SCAN's split-off energies were typically 5% under the measured ones (in Carrier and Wei, arXiv:cond-mat/0403409), while its gaps are usually too narrow, and its spin splittings have had only one test against measurement (Sakano et al., arXiv:1205.3005)."}, "notes": ["The bands, and so the gap, were made self-consistent with spin–orbit coupling, with no atom moved.", "The crystal has an inversion, which with time reversal keeps every level twofold, so no band's spins are split.", "Coordinates of k are in the reciprocal axes of the conventional cell.", "The remaining notes are on the crystal's structure and ground state.", "In a wide-gap oxide of Ti, V, Nb, Ta, Mo or W, the gap in r²SCAN is typically 0 to 15% below the measured edge of absorption, by our tests."], "caution": "The crystal's structure or ground state is in some doubt; see the notes after the results.", "structure": {"cell": {"a": 10.336, "b": 8.922, "c": 5.662, "beta": 106.51}, "sites": [["Ca", "4e", 0, 0.1945, 0.25], ["Mg", "4e", 0, 0.5807, 0.25], ["Ti", "8f", 0.2135, 0.0995, 0.7732], ["O", "8f", 0.1047, 0.4009, 0.1301], ["O", "8f", 0.1356, 0.0235, 0.0054], ["O", "8f", 0.1399, 0.2727, 0.668]], "relaxed_in": "r²SCAN", "starting_structure": "a calculated one from the Open Quantum Materials Database"}, "values": {"r²SCAN_gap_without_the_coupling_eV": 4.53, "r²SCAN_gap_with_the_coupling_eV": 4.53, "valence_top_at": "near k = (0, 0.17, 0)", "conduction_bottom_at": "near k = (0.83, 0, −0.17)", "valence_spin_splitting_meV": 0, "valence_spin_splitting_coefficient_α_eV_Å": 0, "conduction_spin_splitting_meV": 0, "conduction_spin_splitting_coefficient_α_eV_Å": 0}, "ground_state": {"method": "r²SCAN", "program": "dft", "energy_above_hull_meV_per_atom": 71, "magnetic_order": "none"}, "notes_on_the_results": {"notes": ["Without the coupling, neither edge is a threefold level that lies clear of the other bands, so no split-off energy is given.", "The remaining notes are on the crystal's structure and ground state.", "Started from a learned potential's guess instead, DFT relaxes the crystal into another form, with space group C2/c and 12.27 Å³ per atom, which is 8 meV per atom lower, and which the energy above the hull doesn't count."]}, "run_times": {"this_property": ["r²SCAN+SOC single point with band energies (20 atoms, 36 k-points, with a search for the band edges over many further k-points): 21 s on 16 vCPUs (Intel Xeon)."]}}